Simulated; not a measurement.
{"formula": "Sr5Ga2N4", "space_group": "Cmce", "property": "magnetic moments under pressure", "method": {"name": "r²SCAN, from cells of slightly less and more volume with the shape and atoms relaxed, at 0 K", "program": "dft", "known_error": "In our tests of r²SCAN on three strongly magnetic metals, the net moment's fall with pressure was within 12% of the measured one in two of them, but three times too small in YFe₂, and in 29 crystals whose d ln m/d ln V was 1 or more, another meta-GGA found no magnetic order in half, and typically differed by a factor of two in the rest."}, "notes": ["The remaining notes are on the crystal's structure and ground state.", "r²SCAN can give a metal moments that are too large, or that the real one lacks, and can choose the wrong order."], "caution": "The crystal's structure or ground state is in some doubt; see the notes after the results.", "values": {"log_moment_slope_with_log_volume": 1.55, "hydrostatic_bulk_modulus_GPa": 56.0}, "structure": {"cell": {"a": 5.242, "b": 11.607, "c": 15.233}, "sites": [["Sr", "4a", 0, 0, 0], ["Sr", "8f", 0, 0.1091, 0.3263], ["Sr", "8f", 0, 0.2271, 0.5838], ["Ga", "8f", 0, 0.0943, 0.8131], ["N", "8f", 0, 0.0712, 0.1588], ["N", "8f", 0, 0.1942, 0.9158]], "relaxed_in": "r²SCAN", "starting_structure": "a guess, made by putting other elements into another crystal's structure, and relaxing or resizing it with learned potentials"}, "ground_state": {"method": "r²SCAN", "program": "dft", "energy_above_hull_meV_per_atom": 29, "magnetic_order": "ferromagnetic", "kind_of_order_is_decided_in_this_method": false}, "notes_on_the_results": {"notes": ["With 2% less and more volume (steps of 0.02 in ln V), and the shape and atoms relaxed, in the same magnetic order, the pressure changes by +1.17 and −1.07 GPa, which is a bulk modulus of 56.0 GPa. Each 1% of volume changes a by 0.34%, b by 0.27% and c by 0.39%.", "The integral of the spin density's size, which is 0.07 μB per atom, changes by −2.77% when squeezed and by +3.42% when stretched, so d ln m/d ln V is 1.55. The net moment changes by −0.017 and +0.022 μB per formula unit.", "The remaining notes are on the crystal's structure and ground state.", "The magnetic order is undecided, since a rougher run with opposed spins, which are slight within the atomic spheres, ended near or below parallel spins and wasn't followed up."]}, "run_times": {"this_property": ["r²SCAN relaxation in a fixed cell, 6 runs (22 atoms, 240 k-points, spin-polarised): from 62 s (2 steps) to 2.7 min (4 steps) on 16 vCPUs, summing to 9.9 min."]}}